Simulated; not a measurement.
{"formula": "YMg11Au", "space_group": "C2/m", "property": "orbital make-up of the electronic states", "method": {"name": "r²SCAN, with Löwdin's projections of the states", "program": "our DFT code", "known_error": "In our tests on 61 crystals, our DFT code and VASP agreed within 0.05 eV on a centre and 1 point on a share nine times in ten, but another choice of orbitals often changes a share by 10 to 60% of itself, and typically moves a centre by 0.1 eV, or by 0.3 for an early metal's d and 0.7 for a metal's p."}, "notes": ["Our DFT code projects the states on free atoms' orbitals, made orthogonal by Löwdin's method, and our own script averages over energy, so counts and shares are approximate.", "A shell's centre is the mean energy of the middle 80% of its filled states, over all its element's atoms, and its marks are the means around their 10% and 90% points. Its count includes its share of the bonds, so a formally empty shell has one too.", "Energies are from the Fermi level, and states are counted down to −12 eV, or −17 for Y 4d. A shell may have gaps between its marks, so its centre is a mean and needn't be a level. Weight in a distant band can pull a mark far out, and the centre too.", "Densities of states are of both spins, and are converged to about 5%, except beside narrow peaks and in dips. Those at the Fermi level are averaged over about 0.1 eV, so beside a steep edge they take in its tail.", "The d shell of Y is wide enough to take in part of the neighbours' states, so its weight in the filled states and at the Fermi level can be too high.", "These states are calculated without spin–orbit coupling, which would split Au 5d."], "caution": "Some of these results are doubtful; see the notes after them.", "values": {"filled_shells": {"Y 4d": {"electrons_per_atom": 2.7, "centre_eV": -1.13, "lower_mark_eV": -3.6, "upper_mark_eV": -0.2}, "Au 5d": {"electrons_per_atom": 9.8, "centre_eV": -5.08, "lower_mark_eV": -5.4, "upper_mark_eV": -4.4}}, "states_at_the_fermi_level_per_eV_per_atom": 0.36, "mean_states_per_eV_per_atom_in_ranges_from_the_fermi_level": {"−1.5 to 0 eV": 0.46, "−0.3 to 0 eV": 0.48, "0 to 0.3 eV": 0.34, "0 to 1.5 eV": 0.39}, "shares_at_the_fermi_level_percent": {"Y 4d": 29, "Au 5d": 1, "the rest": 70}, "states_at_the_fermi_level_per_eV_per_atom_of_its_element": {"Y 4d": 1.37, "Au 5d": 0.041}}, "structure": {"cell": {"a": 5.712, "b": 14.323, "c": 7.604, "beta": 110.92}, "sites": [["Y", "2a", 0, 0, 0], ["Mg", "2c", 0, 0, 0.5], ["Mg", "4e", 0.25, 0.25, 0], ["Mg", "8j", 0.0988, 0.3972, 0.2162], ["Mg", "8j", 0.1848, 0.1703, 0.3573], ["Au", "2d", 0, 0.5, 0.5]], "relaxed_in": "r²SCAN", "starting_structure": "a calculated one from the Alexandria database"}, "ground_state": {"method": "r²SCAN", "program": "our DFT code", "energy_above_hull_meV_per_atom": 26, "magnetic_order": "none"}, "notes_on_the_results": {"notes": ["Within 1.5 eV of the Fermi level the density of states, per eV and atom and averaged over about 0.1 eV, is highest (0.61) at the upper end of that range. Within 1.5 eV of the Fermi level it is lowest (0.33) at +0.90 eV.", "The rest of the states lies in shells that aren't named, such as most elements' outer s, or in no orbital, as between the atoms. At the Fermi level it is so large that the named shells are a poor description. Most metals' empty p shells aren't projected on, so their neighbours' counts and shares take in part of that weight."]}, "run_times": {"this_property": ["Our DFT code, r²SCAN single point with density of states (13 atoms, 245 k-points, 1,690-point k-mesh for the density of states): 56 s on 16 vCPUs (AMD EPYC)."]}}